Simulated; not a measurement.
{"formula": "KMnF4", "space_group": "P2_1/c", "property": "magnetic ordering temperature, exchange couplings and magnons", "method": {"name": "r²SCAN+U (U = 1.7 eV on Mn) fit to collinear orders' energies, with a classical Monte Carlo", "program": "The DFT code and UppASD 6.0.2", "known_error": "On oxides and fluorides with a U it was mostly too low, and came within a quarter of the measured ordering temperature for 7 of 9 in our first test but only 1 of 11 in a second, where it gave 0.1 to 2 times the measured one, and it was far too high for a ferromagnetic iodide."}, "notes": ["These values belong to the calculated collinear order, which may well not be the real one, and another order would have others.", "The couplings are from the energies of collinear orders, with the relaxed crystal held. 12 runs were made, in cells of up to 48 atoms. The k-meshes have 18 to 36 points.", "The Curie–Weiss temperature is much rougher than an ordering temperature, and can have the wrong sign where couplings compete.", "A coupling's neighbours are the number of such pairs that an atom of its first site has, on average.", "With the same couplings, quantum spins S would have mean-field and Curie–Weiss temperatures (S + 1)/S times as large as these classical ones.", "With a U the couplings and magnons may still be too strong. Classical spins order too low, which can hide that in the temperature.", "An element's sites are numbered as they come in the structure.", "The remaining notes are on the crystal's structure and ground state.", "In our tests on five chlorides and bromides, the gap in r²SCAN with a U was up to 1.5 eV too narrow. We have tested no fluoride, whose gap may be several eV too narrow.", "r²SCAN+U can choose the wrong magnetic order, or give one to a crystal that really has none."], "caution": "Some of these results are doubtful; see the notes after them.", "structure": {"cell": {"a": 5.753, "b": 7.673, "c": 7.731, "beta": 90.62}, "sites": [["K", "4e", 0.4867, 0.1932, 0.2466], ["Mn", "2a", 0, 0, 0], ["Mn", "2c", 0, 0, 0.5], ["F", "4e", 0.0978, 0.5205, 0.2332], ["F", "4e", 0.1214, 0.2305, 0.0018], ["F", "4e", 0.2907, 0.5624, 0.9338], ["F", "4e", 0.2896, 0.5785, 0.5555]], "relaxed_in": "r²SCAN+U (U = 1.7 eV on Mn)", "starting_structure": "a measured one from the Crystallography Open Database"}, "values": {"curie_temperature_K": 25, "mean_field_temperature_K": 60, "curie_weiss_temperature_K": 60, "model_keeps_the_order": true, "magnon_bandwidth_meV": 15, "mean_spins_with_what_they_induce_μB": {"Mn1": 4.0, "Mn2": 4.0}, "chief_couplings": [{"pair": "Mn1–Mn2", "distance_Å": 3.84, "neighbours": 2, "J_meV": 2.58}, {"pair": "Mn1–Mn2", "distance_Å": 3.87, "neighbours": 2, "J_meV": 4.8}, {"pair": "Mn1–Mn1", "distance_Å": 5.45, "neighbours": 4, "J_meV": 0.19}, {"pair": "Mn2–Mn2", "distance_Å": 5.45, "neighbours": 4, "J_meV": 0.21}]}, "measured": ["The measured magnetic order is antiferromagnetic, down to 1.5 K, by neutron diffraction, on a powder (quoted by Moron et al., Physical Review B, 1995).", "The measured Néel temperature is 5.2 K (quoted by Moron et al., Physical Review B, 1995).", "A real order can be non-collinear, or repeat over a longer distance than any of the few arrangements that are calculated.", "Measured: Curie-Weiss temperature -45 K (powder, magnetic susceptibility).", "Measured: Curie-Weiss temperature -27 K (powder, magnetic susceptibility)."], "ground_state": {"method": "r²SCAN+U", "program": "dft", "energy_above_hull_meV_per_atom": 0, "magnetic_order": "ferromagnetic", "kind_of_order_is_decided_in_this_method": false}, "notes_on_the_results": {"notes": ["They are fitted to E = −Σ J e·e over pairs of unit vectors, so a positive J favours parallel spins. There are 7 couplings, out to 6.9 Å, which take in those of longer bonds. Of the couplings, 3 are too small to tell from none, and taken as none. The fit misses the energies by 0.04 meV per spin, where those energies span 15 meV per spin.", "All of one atom's couplings add up to: Mn1 +15.5, Mn2 +15.6 meV.", "In the model this order is stable against every small turn, so no spiral, canting or other order lies lower.", "In one direction its order has next to no stiffness, since its layers or chains are hardly coupled or since couplings cancel, and a lone layer or chain of such spins never quite orders. So the Monte Carlo's figure is only an estimate: the temperature at which the order spreads across the finite sample that was simulated, or across one of its layers. Whether and where the real crystal orders would depend on its anisotropy and on quantum fluctuations, which are left out.", "The magnons are from linear spin-wave theory without anisotropy, and some spins twist almost freely, at least in one direction, so no stiffness is given for the long waves.", "The remaining notes are on the crystal's structure and ground state.", "The magnetic order is undecided, since the lowest states are too close to rank with confidence."]}, "run_times": {"this_property": ["r²SCAN+U single point, 12 runs (spin-polarised): from 10 s (24 atoms, 36 k-points) to 27 s (48 atoms, 18 k-points) on 16 vCPUs (AMD EPYC), summing to 3.6 min.", "UppASD, classical Heisenberg Monte Carlo temperature scan with the model's ground state and spin waves (4 spins and 16 couplings per cell, supercells of some thousands of spins): 46 s on 16 vCPUs (Intel Xeon).", "Together these used 70 vCPU-minutes."]}}